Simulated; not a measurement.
{"property": "capture of carriers at a defect's level", "host": "rock-salt MgO", "formula": "MgO", "space_group": "Fm-3m", "defect": "Fe on a site of Mg", "symbol": "Fe_Mg", "level": "(+1/0)", "series": ["Capture at the levels of Fe_Mg in rock-salt MgO", "Capture at the (+1/0) level of Fe_Mg in rock-salt MgO, alone and with a neighbouring defect", "Capture at the (+1/0) level of defects on a site of Mg in rock-salt MgO", "Capture at the (+1/0) level of Fe on a cation's site, in several hosts"], "method": "Every value is calculated by DFT, and not measured, in our plane-wave PAW DFT code. Each is under its method's name: the screened hybrid HSE06; DD-r²SCAN, which is r²SCAN with a share of 1/ε∞ = 0.333 of unscreened exact exchange; the middle-range hybrid HISS; or plain r²SCAN, whose gap is too narrow. The cell has 160 sites, on r²SCAN's lattice, with one mean-value k-point and smooth cutoffs centred on 510 eV (HSE06 and HISS) and 540 eV (DD-r²SCAN and r²SCAN). Each charge's start came from a search of many sites, shapes and spins in r²SCAN and HSE06. HSE06 relaxed those starts. To find two states that a downhill path joins, one charge's structure is then given the other charge and relaxed. Each method relaxed both states at those spins, and followed each along the line through the minima, with closed shells kept unpolarised. Lower electronic states were searched for at both minima's structures, and not at the other points. The points take a looser SCF tolerance than the default, which moved a test's energy by under 0.2 meV. Where the carrier leaves its orbital on the defect, the difference of the two curves is extended as a straight line. Levels have Kumagai and Oba's correction (Phys. Rev. B 89, 195205), and count from that method's own band edges. The ions beyond the cell are added, as a second vibration that a point charge displaces, to the relaxation energies, Huang–Rhys factors, light, barriers and cross-sections. Cross-sections follow Alkauskas, Yan and Van de Walle (Phys. Rev. B 90, 075202), on each method's anharmonic curves. All take HSE06's electron–phonon coupling with the bands within 26 meV of the edge, uncorrected for the cell's charge, and a point charge's Sommerfeld factor at HSE06's harmonic mean mass. That analysis is by our own code. There is no spin–orbit coupling, dispersion term, vibrational entropy or narrowing of the gap by vibrations.", "lab_check": {"result": "This kind missed most of the marks that were set before it was compared with measurements. Only its levels passed. The figures are HSE06's, mostly for Si, Ge and GaN, and no gate oxide or silicon nitride was checked.", "levels": "Passed in HSE06 and DD-r²SCAN, and missed in the other two. 55 of 57 were found, and missed by 0.13 eV on average (10% of the gap), and by up to 0.67. DD-r²SCAN's missed by 0.13, HISS's by 0.18 and r²SCAN's by 0.28. Differences within a host missed by 0.14 eV, which is 90% of their mean size, though those over 0.2 eV had the right sign in 93% of pairs. The only three in oxides (Ga₂O₃ and ZnO) were all about 0.4 eV too shallow (34 to 71% of their depth). HSE06's gaps of GaN and AlN are 8% too narrow, and the other hybrids' 5 to 16% too wide. Oxides' gaps may be further off.", "relaxation_energies": "Missed. 20 were too large by 0.17 eV on average (53% of the measured mean), as an offset and not a factor, and the other hybrids' were larger still. In GaN about 0.07 eV of that comes from how the measured ones are defined. Changes within a host were good to 28%, and those over 0.1 eV had the right sign in 96% of pairs. Ten phonon energies were 37% too low, largely as they leave out the ions beyond the cell.", "light": "Missed. All 16 energies were too low, by 0.45 eV on average (17%; DD-r²SCAN's missed by 12% and HISS's by 11%) and by up to 1.3 in ZnO, though changes over 0.2 eV within a host all had the right sign. Ten widths in GaN were within 11% on average, but their order was unreliable.", "cross_sections": "Missed badly. 30 of 44 got a value. The 16 that release under three times their relaxation energy were off by a median factor of 10, and by up to 10⁵. The other 14 were off by a median factor of about 6,000, and by up to 10¹⁰ or more, nearly all too low, as were all 7 at attractive centres.", "barriers": "Missed. The cross-sections' own had a value for only 11, which missed by 0.02 eV on average, or as much as their size. Of the 16 classical barriers on the curves, 8 were under 0.1 eV, and the rest were 0.12 to 2.3 eV. So a high barrier or a small cross-section here doesn't show that the real capture is slow."}, "known_error": "A random sample, of 69 levels of 25 defects, was repeated in HSE06 in a cell about twice as large, at one k-point. In gaps over 2 eV the levels moved by 0.3% of the gap on average, the relaxation energies by 1.5% of their mean and the barriers by 5% of theirs. In narrower gaps those were 1.3%, 7% and 27%, the last mostly in a few cases. Cross-sections typically moved under twofold, but at worst by over 10⁵ (in Ge). By the later, fuller set of those repeats, about one in nine distances between the minima, and one in seven Huang–Rhys factors, moved by 10% or more. Searching 26 crossings in all coordinates changed their barriers by about 20% of their mean, and lowered 5 by over 0.1 eV. In a small cell, VASP's HSE06 repeated 172 sums of the two relaxation energies to 0.3% of their mean in the wider gaps, and to 0.5% in the narrower. In one more it ended in another electronic state, and was 55% higher. A barrier that rests on an extended curve is rough. Searching 47 defects again, with three times the random moves, found a state that was over 0.1 eV lower at 5 of their 154 stable charges (3%), all in oxides.", "definitions": "Q is the mass-weighted distance along the straight line from the higher charge's minimum (x = 0) to the lower's (x = 1). A charge's relaxation energy is its energy at the other's structure above its own minimum. Its phonon energy is from the cell's curvature along Q about that minimum, and its Huang–Rhys factor counts the phonons in its relaxation. A barrier on the curves is the least classical energy at which the two states meet, with the carrier at its band's edge. Tunnelling or a crossing off the line can make a real activation energy far lower, and a repulsive centre's field adds to it. Marcus's is (released − λ)²/4λ, for the mean relaxation energy λ, where the two are within twofold. A capture is inverted if it releases more than the final charge's relaxation energy. Light's energies are vertical ones, between the level and that band's edge. They're given where they lie in the gap and both charges keep the carrier on the defect, and don't show that it glows. A width is at half height, for a Gaussian. It takes one vibration along the line for all those in the cell, and so is narrower than they would give wherever soft and stiff ones both take part. A cross-section is for direct capture by many phonons alone, into one final structure, and is the coefficient over √(3kT/m), with the density-of-states mass. It leaves out capture through excited or hydrogen-like states, other vibrations, Auger capture and light, so a real one can be far larger. The carrier is taken to be in its band, though many oxides trap holes by themselves. A host's atom between the sites, with an empty site beside it, has sometimes just swung aside by about 1 Å, with its bonds whole. A small v is a vacancy.", "notes_with_values_in_HSE06_unless_they_name_another_method": ["Some of these results are doubtful; see the notes after them."], "band_gap_eV": {"HSE06": 6.54, "DD-r²SCAN": 8.62, "HISS": 7.81, "r²SCAN": 5.69}, "level_above_valence_band_eV": {"HSE06": 2.99, "DD-r²SCAN": 4.14, "HISS": 3.28, "r²SCAN": 2.52}, "distance_between_the_minima_u½Å": {"HSE06": 1.11, "DD-r²SCAN": 1.15, "HISS": 1.14, "r²SCAN": 1.08}, "longest_move_of_an_atom_Å": {"HSE06": 0.11, "DD-r²SCAN": 0.12, "HISS": 0.12, "r²SCAN": 0.11}, "part_of_each_relaxation_energy_from_ions_beyond_the_cell_eV": 0.42, "states": [{"charge": 1, "net_spin_μB": 5, "structure_in_HSE06": "One Fe lies on a 6-fold site of Mg, with 6 O at 2.05 Å.", "relaxation_energy_eV": {"HSE06": 1.21, "DD-r²SCAN": 1.32, "HISS": 1.31, "r²SCAN": 1.12}, "phonon_energy_meV": {"HSE06": 75, "DD-r²SCAN": 77, "HISS": 77, "r²SCAN": 73}, "Huang_Rhys_factor": {"HSE06": 15.0, "DD-r²SCAN": 16.0, "HISS": 16.0, "r²SCAN": 14.0}}, {"charge": 0, "net_spin_μB": 4, "structure_in_HSE06": "One Fe lies on a 6-fold site of Mg, with 6 O at 2.10 to 2.16 Å.", "relaxation_energy_eV": {"HSE06": 1.24, "DD-r²SCAN": 1.34, "HISS": 1.33, "r²SCAN": 1.15}, "phonon_energy_meV": {"HSE06": 74, "DD-r²SCAN": 76, "HISS": 77, "r²SCAN": 73}, "Huang_Rhys_factor": {"HSE06": 16.0, "DD-r²SCAN": 17.0, "HISS": 17.0, "r²SCAN": 15.0}}], "electron_capture": {"reaction": "Fe_Mg(+1) + e⁻ → Fe_Mg(0)", "centre": "attractive", "energy_released_eV": {"HSE06": 3.55, "DD-r²SCAN": 4.48, "HISS": 4.53, "r²SCAN": 3.18}, "barrier_rests_on_an_extended_curve_in": "HSE06, DD-r²SCAN, HISS and r²SCAN", "Marcus's_barrier_eV": {"HSE06": 1.11, "DD-r²SCAN": 1.87, "HISS": 1.95, "r²SCAN": 0.91}, "emitted_light_eV": {"HSE06": 2.32, "DD-r²SCAN": 3.14, "HISS": 3.2, "r²SCAN": 2.02}, "absorbed_light_that_frees_the_carrier_eV": {"HSE06": 4.77, "DD-r²SCAN": 5.8, "HISS": 5.84, "r²SCAN": 4.3}, "doubts_on_the_cross_section": "The coupling along the line is very weak, as it is where symmetry forbids it, so other vibrations, or a band just past the edge, may carry the capture. An attractive centre often captures much faster through its hydrogen-like states.", "direct_multiphonon_cross_section_at_300_K_cm²": {"HSE06": "under 1e-24", "DD-r²SCAN": "under 1e-24", "HISS": "under 1e-24", "r²SCAN": "under 1e-24"}, "in_HSE06": {"coupling_eV_per_u½Å": 0.0, "coupling_taken_at": "Fe_Mg(0)", "Sommerfeld_factor_at_300_K": 9.9}}, "hole_capture": {"reaction": "Fe_Mg(0) + h⁺ → Fe_Mg(+1)", "centre": "neutral", "energy_released_eV": {"HSE06": 2.99, "DD-r²SCAN": 4.14, "HISS": 3.28, "r²SCAN": 2.52}, "Marcus's_barrier_eV": {"HSE06": 0.63, "DD-r²SCAN": 1.48, "HISS": 0.73, "r²SCAN": 0.42}, "emitted_light_eV": {"HSE06": 1.77, "DD-r²SCAN": 2.82, "HISS": 1.97, "r²SCAN": 1.39}, "its_width_at_0_K_eV": {"HSE06": 0.72, "DD-r²SCAN": 0.75, "HISS": 0.75, "r²SCAN": 0.69}, "absorbed_light_that_frees_the_carrier_eV": {"HSE06": 4.22, "DD-r²SCAN": 5.48, "HISS": 4.62, "r²SCAN": 3.67}, "doubts_on_the_cross_section": "The coupling along the line is very weak, as it is where symmetry forbids it, so other vibrations, or a band just past the edge, may carry the capture.", "direct_multiphonon_cross_section_at_300_K_cm²": {"HSE06": "under 1e-24", "DD-r²SCAN": "under 1e-24", "HISS": "under 1e-24", "r²SCAN": "under 1e-24"}, "in_HSE06": {"coupling_eV_per_u½Å": 0.0001, "coupling_taken_at": "Fe_Mg(0)", "Sommerfeld_factor_at_300_K": 1.0}}, "agreement_between_methods": {"the_level_lies": {"in the gap's lower half": "HSE06, DD-r²SCAN, HISS and r²SCAN"}, "the_lower_barrier_on_the_curves_is": {"the hole's": "HSE06, DD-r²SCAN, HISS and r²SCAN"}, "the_electron's_capture_is": {"inverted": "HSE06, DD-r²SCAN, HISS and r²SCAN"}, "the_hole's_capture_is": {"inverted": "HSE06, DD-r²SCAN, HISS and r²SCAN"}, "range_of_λ_among_the_hybrids_as_percent_of_its_mean": 8}, "atoms_in_HSE06": {"orbital_that_takes_the_carrier": "By Löwdin's projections at x = 0.5 and one k-point, which can make like atoms differ, it has 91% on Fe1 (mostly d), and 0% on the half of the atoms that is furthest from the defect.", "bonds_and_near_distances_that_change_most_Å_from_+1_to_0": ["Mg3–O5 2.183 → 2.061", "O2–Mg1 2.182 → 2.060", "O6–Mg4 2.183 → 2.061", "Mg2–O3 2.182 → 2.060", "O5–Fe1 2.047 → 2.160", "O6–Fe1 2.048 → 2.160"], "columns": "atom | place at x = 0, in Å from the defect's middle | move to x = 1, in Å | moments at x = 0 and 1, in μB | Bader charges likewise", "nearest_atoms": ["Fe1 | 0.00 0.00 0.00 | 0.00 0.00 0.00 | 4.18 3.58 | 1.89 1.38", "Mg1 | 4.23 0.00 0.00 | -0.01 0.00 0.00 | 0.01 0.00 | 1.74 1.74", "Mg2 | -4.23 0.00 0.00 | 0.01 0.00 0.00 | 0.01 0.00 | 1.74 1.74", "Mg3 | 0.00 4.23 0.00 | 0.00 -0.01 0.00 | 0.01 0.00 | 1.74 1.74", "Mg4 | 0.00 -4.23 0.00 | 0.00 0.01 0.00 | 0.01 0.00 | 1.74 1.74"]}, "curves_in_HSE06": {"columns": "x | Q in u½Å | the cell's energy in eV above its own minimum, of Fe_Mg(+1) | of Fe_Mg(0). Brackets mark a point that the curve leaves out, as one charge's electrons are changing their state there or before it, and a dash one that wasn't obtained.", "points": ["-1.70 | -1.89 | 2.615 | –", "-1.27 | -1.41 | 1.412 | –", "-0.84 | -0.94 | 0.609 | –", "-0.42 | -0.46 | 0.145 | (1.617)", "0.00 | 0.00 | 0.000 | (0.817)", "0.25 | 0.28 | 0.051 | 0.461", "0.50 | 0.56 | 0.202 | 0.205", "0.75 | 0.83 | 0.450 | 0.051", "1.00 | 1.11 | 0.793 | 0.000", "1.41 | 1.57 | 1.568 | 0.140", "1.85 | 2.06 | 2.676 | 0.603", "2.30 | 2.56 | 4.091 | 1.406", "2.76 | 3.07 | 5.874 | 2.611"]}, "host_crystal": {"primitive_cell_Å": ["2.1019 -2.1019 0.0000", "-2.1019 0.0000 -2.1019", "2.1019 2.1019 0.0000"], "supercell_matrix": [[1, 4, 5], [-1, -2, 3], [3, -2, -1]], "nearest_image_Å": 12.6, "means_over_directions_in_r²SCAN": {"optical_permittivity": 3.01, "static_permittivity": 9.8, "mean_longitudinal_optical_phonon_meV": 89}, "masses_of_one_band_and_valley_in_HSE06": {"electron": {"density_of_states": 0.36, "harmonic_mean": 0.36}, "hole": {"density_of_states": 2.3, "harmonic_mean": 0.86}}}, "notes_on_the_results": {"notes_with_values_in_HSE06_unless_they_name_another_method": ["In HSE06, DD-r²SCAN, HISS and r²SCAN the carrier changes its orbital on the defect between the minima. The curves keep to one orbital, so barriers beyond that change are less sure."]}, "run_times": ["HSE06 relaxation and search for lower electronic states in our DFT code, 3 runs (160 atoms): 34 to 58 s each on one H100.", "HSE06 in our DFT code: both charges' relaxations, the points of both curves, and the searches for lower electronic states (160 atoms): 329 s on one H100.", "HSE06 relaxation of the perfect supercell, and band edges in the primitive cell, in our DFT code (160 atoms): 14 s on one H200.", "HSE06 electron–phonon couplings with the band edges in our DFT code (160 atoms): 165 s on one H100.", "DD-r²SCAN in our DFT code: both charges' relaxations, the points of both curves, and the searches for lower electronic states (160 atoms): 467 s on one H100.", "DD-r²SCAN relaxation of the perfect supercell, and band edges in the primitive cell, in our DFT code (160 atoms): 20 s on one H200.", "HISS in our DFT code: both charges' relaxations, the points of both curves, and the searches for lower electronic states (160 atoms): 366 s on one H100.", "HISS relaxation of the perfect supercell, and band edges in the primitive cell, in our DFT code (160 atoms): 35 s on one H200.", "r²SCAN in our DFT code: both charges' relaxations, the points of both curves, and the searches for lower electronic states (160 atoms): 1,428 s on 32 vCPUs (AMD EPYC 9755).", "r²SCAN relaxation of the perfect supercell, and band edges in the primitive cell, in our DFT code (160 atoms): 13 s on 32 vCPUs (AMD EPYC)."]}